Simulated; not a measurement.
{"formula": "KSrHgBi", "space_group": "F-43m", "property": "Bader charges", "method": {"name": "r²SCAN+rVV10, with Bader's analysis of the density", "program": "our DFT code", "known_error": "In our tests on over 100 crystals, our DFT code's and VASP's mean charges of an element differed by 0.01 e in the median, and by about 0.3 e at most, in perchlorates, where our DFT code's match a calculation with all the electrons."}, "notes": ["A Bader charge is not an oxidation state: in a salt it's usually smaller, and in an alloy it also counts how the atoms share the space.", "Our own script averages the atoms' charges, and gives any maximum of the density on a bond between two like atoms of a non-metal or metalloid to those atoms.", "The values leave out spin–orbit coupling.", "The remaining notes are on the crystal's structure and ground state.", "The ground state's two gaps alone don't show whether spin–orbit coupling has inverted the bands.", "Without spin–orbit coupling, the gap in r²SCAN+rVV10 of a compound of Pb, Bi or Po can be far wider than the real one, as it is in PbTe and Bi₂Te₃.", "With spin–orbit coupling a gap in r²SCAN+rVV10 is usually too narrow, unless the bands are inverted, so it needn't be nearer the real one than the gap without."], "values": {"mean_charges_e": {"K": 0.71, "Sr": 1.38, "Hg": -0.54, "Bi": -1.56}, "mean_basin_volumes_Å3": {"K": 20.3, "Sr": 22.2, "Hg": 38.4, "Bi": 52.9}}, "structure": {"cell": {"a": 8.12}, "sites": [["K", "4a", 0, 0, 0], ["Sr", "4b", 0.5, 0.5, 0.5], ["Hg", "4c", 0.25, 0.25, 0.25], ["Bi", "4d", 0.75, 0.75, 0.75]], "relaxed_in": "r²SCAN+rVV10", "starting_structure": "a calculated one from the Open Quantum Materials Database"}, "ground_state": {"method": "r²SCAN+rVV10", "program": "our DFT code", "energy_above_hull_meV_per_atom": 0, "magnetic_order": "none"}, "run_times": {"this_property": ["Our DFT code, r²SCAN+rVV10 single point with Bader charges (4 atoms, 7×7×7 k-mesh): 8 s on 4 vCPUs (Intel Xeon)."]}}